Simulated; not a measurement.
{"property": "binding energies and charge levels of a defect pair", "host": "monoclinic HfO₂", "formula": "HfO2", "space_group": "P2_1/c", "defect": "S on a site of O next to Ta on a site of Hf", "symbol": "S_O–Ta_Hf", "method": "The defects' values and the gaps are calculated by DFT, and not measured. The main ones are the hybrid HSE06's, with PBE0's and r²SCAN's beside them where those were obtained. The program is the DFT code, a plane-wave PAW code, at 420 eV, with one mean-value k-point in each supercell. In every functional the cell is held at r²SCAN's lattice, and the host's sites and the distances between them are r²SCAN's. At each charge r²SCAN relaxed many starts in the small cell (sites, bonds made or broken, spins and random moves), and the best of those in the main cell. HSE06 then relaxed the best few at the charges that might be stable, with further starts where a carrier might settle on one atom. PBE0, whose gap is wider, relaxed HSE06's lowest states again. Charged cells have Kumagai and Oba's correction (Phys. Rev. B 89, 195205), by our own code, with the static permittivity. Band edges are the perfect crystal's in the same functional, a hybrid's from a coarse mesh plus r²SCAN's change to a fine one, and they aren't shifted to the measured gap. As a check of the size, r²SCAN's lowest structures were relaxed again in the large cell. There is no spin–orbit coupling, dispersion term or vibrational energy. Each run's spin is collinear and fixed. Open shells with no net spin were tried only on dangling bonds in a covalent crystal, or where some moments had turned over by themselves. Holes on separate anions were mostly tried only with parallel spins, so their net spin is undecided.", "known_error": "Against 60 measured levels of pairs, most of them in Si and none a deep one in an oxide, this method's HSE06 missed by 0.09 eV on average and by at most 0.42, so close levels or spins may be in the wrong order, and 14 of the 60 came out metastable or at or beyond a band's edge. Against 18 measured binding energies HSE06 missed by 0.21 eV on average and by at most 0.74, nearly always binding too strongly. Other functionals' values weren't checked against measurements. Levels in wide-gap oxides and nitrides are probably less sure, since they move with the share of exact exchange. The large cell moved about 95% of r²SCAN's levels and bindings by 0.09 eV or less, though it tends to move a layered host's further. Searching 61 defects again, with three times the random moves, found a lower state in HSE06 for 5 of them, by 0.2 to 0.5 eV, and at 7 of 183 stable charges.", "definitions": "The two parts are nearest neighbours of their kinds of site, and an interstitial lies beside its partner or on an atom beside it. A binding energy is the separate parts' energy less the pair's, so it's positive where they attract. At a fixed charge the parts share it in the cheapest way that their counted states allow, which may leave a hole (h⁺) or an electron (e⁻) to the crystal. At a given Fermi level each has its own stable charge, and electrons come and go at that level. A neutral defect is the lowest of its neutral state and its charged ones with their carriers given to the crystal, at the band's edge or self-trapped. Each charge has the lowest sites, shape and spin that were found for it, so a level may join states on unlike sites. Levels are thermodynamic. Stable charges, structures and unlabelled values are HSE06's. A level at or just beyond an edge is of a localised state, and may lie inside the real gap, above all where HSE06's is too narrow. Another functional's values are for the same charges, from its own valence band, and may lie outside its own gap. They're left out where no such state was obtained in it, or its lowest isn't counted. A state isn't counted if a carrier has over 30% of its weight spread on the far half of the atoms, so shallow, hydrogen-like levels are missing, and such a donor or acceptor shows as charged across the gap. Nor is one in which the host breaks down at an extreme charge, by joining its anions with more holes than the parts bring or by further atoms leaving their sites, though most that have a milder charge's shape do count, as do most pairs with v_O at +2. Such states weren't searched in full. A state's energy is its cell's less the perfect cell's, with its electrons exchanged at the valence band's top and no reservoir for its atoms. Its nearest atoms are in Å from its middle. An atom's moment is the spin in its share of the cell, which can be a neighbour's dangling bond's. A small v is a vacancy.", "notes_with_values_in_HSE06_unless_they_name_another_method": ["Some of these results are doubtful; see the notes after them."], "band_gap_eV": {"HSE06": 5.69, "PBE0": 6.45, "r2SCAN": 4.59}, "binding_energies": {"at_fixed_charge": [{"reaction": "S_O(+6) + Ta_Hf(+1) → S_O–Ta_Hf(+7)", "doubt": "Undecided, since in HSE06 it would move by -0.9 eV with the rearranged states that aren't counted.", "binding_eV": {"HSE06": -1.16, "PBE0": -1.17, "r2SCAN": -1.15, "r2SCAN_in_the_large_cell": -1.2}}, {"reaction": "S_O(+4) + Ta_Hf(+1) → S_O–Ta_Hf(+5)", "doubt": "Undecided, since in HSE06 it would move by +0.7 eV with the rearranged states that aren't counted.", "binding_eV": {"HSE06": -0.75, "PBE0": -0.75, "r2SCAN": -0.75, "r2SCAN_in_the_large_cell": -0.8}}, {"reaction": "S_O(+2) + Ta_Hf(+1) → S_O–Ta_Hf(+3)", "binding_eV": {"HSE06": -0.43, "PBE0": -0.44, "r2SCAN": -0.44, "r2SCAN_in_the_large_cell": -0.44}}, {"reaction": "S_O(0) + Ta_Hf(+1) → S_O–Ta_Hf(+1)", "binding_eV": {"HSE06": 0.13, "PBE0": 0.13, "r2SCAN": 0.12, "r2SCAN_in_the_large_cell": 0.11}}, {"reaction": "S_O(0) + Ta_Hf(0) → S_O–Ta_Hf(0)", "binding_eV": {"HSE06": 0.38, "PBE0": 0.38, "r2SCAN": 0.35, "r2SCAN_in_the_large_cell": 0.36}}, {"reaction": "S_O(0) + Ta_Hf(-1) → S_O–Ta_Hf(-1)", "binding_eV": {"HSE06": 0.67, "PBE0": 0.67, "r2SCAN": 0.62, "r2SCAN_in_the_large_cell": 0.62}}, {"reaction": "S_O(-1) + Ta_Hf(-1) → S_O–Ta_Hf(-2)", "binding_eV": {"HSE06": 0.63, "PBE0": 0.63, "r2SCAN": 0.58}}], "by_fermi_level_in_HSE06": [{"fermi_level": "the host's own trapped hole's", "reaction": "S_O(+8) + Ta_Hf(+1) + 2 e⁻ → S_O–Ta_Hf(+7)", "doubt": "Undecided, since in HSE06 it would move by -0.3 eV with the rearranged states that aren't counted.", "binding_eV": {"HSE06": -1.79}}, {"fermi_level": "mid-gap", "reaction": "S_O(0) + Ta_Hf(+1) → S_O–Ta_Hf(+1)", "binding_eV": {"HSE06": 0.13}}, {"fermi_level": "the conduction band's bottom", "reaction": "S_O(-1) + Ta_Hf(-1) → S_O–Ta_Hf(-2)", "binding_eV": {"HSE06": 0.63}}], "between_neutral_defects_in_HSE06": {"binding_eV": {"HSE06": 0.38}, "with_their_carriers_in_the_crystal": []}}, "stable_charges_in_HSE06": [7, 5, 3, 1, 0, -1, -2], "charge_transition_levels": [{"transition": "(+7/+5)", "above_valence_band_eV": {"HSE06": 0.81, "PBE0": 1.18, "r2SCAN": 0.02, "r2SCAN_in_the_large_cell": 0.04}, "below_conduction_band_in_HSE06_eV": 4.88}, {"transition": "(+5/+3)", "above_valence_band_eV": {"HSE06": 1.3, "PBE0": 1.68, "r2SCAN": 0.51, "r2SCAN_in_the_large_cell": 0.51}, "below_conduction_band_in_HSE06_eV": 4.38}, {"transition": "(+3/+1)", "above_valence_band_eV": {"HSE06": 1.74, "PBE0": 2.12, "r2SCAN": 0.95, "r2SCAN_in_the_large_cell": 0.96}, "below_conduction_band_in_HSE06_eV": 3.94}, {"transition": "(+1/0)", "above_valence_band_eV": {"HSE06": 4.31, "PBE0": 4.7, "r2SCAN": 3.63, "r2SCAN_in_the_large_cell": 3.61}, "below_conduction_band_in_HSE06_eV": 1.38}, {"transition": "(0/-1)", "above_valence_band_eV": {"HSE06": 4.89, "PBE0": 5.29, "r2SCAN": 4.08, "r2SCAN_in_the_large_cell": 4.08}, "below_conduction_band_in_HSE06_eV": 0.8}, {"transition": "(-1/-2)", "above_valence_band_eV": {"HSE06": 5.61, "PBE0": 6.02, "r2SCAN": 4.74, "r2SCAN_in_the_large_cell": 4.75}, "below_conduction_band_in_HSE06_eV": 0.08}], "levels_of_metastable_charges_between": [{"transition": "(+7/+6)", "above_valence_band_eV": {"HSE06": 1.48, "r2SCAN": 0.51}, "below_conduction_band_in_HSE06_eV": 4.21}, {"transition": "(+6/+5)", "above_valence_band_eV": {"HSE06": 0.14, "r2SCAN": -0.47}, "below_conduction_band_in_HSE06_eV": 5.55}, {"transition": "(+5/+4)", "above_valence_band_eV": {"HSE06": 1.92, "r2SCAN": 0.98}, "below_conduction_band_in_HSE06_eV": 3.77}, {"transition": "(+4/+3)", "above_valence_band_eV": {"HSE06": 0.69, "r2SCAN": 0.05}, "below_conduction_band_in_HSE06_eV": 4.99}, {"transition": "(+3/+2)", "above_valence_band_eV": {"HSE06": 2.22, "r2SCAN": 1.3}, "below_conduction_band_in_HSE06_eV": 3.46}, {"transition": "(+2/+1)", "above_valence_band_eV": {"HSE06": 1.26, "r2SCAN": 0.6}, "below_conduction_band_in_HSE06_eV": 4.42}], "parts_alone": {"S_O": {"stable_charges_in_HSE06": [8, 6, 4, 2, 0, -1], "charge_transition_levels": [{"transition": "(+8/+6)", "above_valence_band_eV": {"HSE06": 0.42, "PBE0": 0.8, "r2SCAN": -0.34, "r2SCAN_in_the_large_cell": -0.28}, "below_conduction_band_in_HSE06_eV": 5.27}, {"transition": "(+6/+4)", "above_valence_band_eV": {"HSE06": 1.02, "PBE0": 1.39, "r2SCAN": 0.22, "r2SCAN_in_the_large_cell": 0.23}, "below_conduction_band_in_HSE06_eV": 4.67}, {"transition": "(+4/+2)", "above_valence_band_eV": {"HSE06": 1.46, "PBE0": 1.84, "r2SCAN": 0.67, "r2SCAN_in_the_large_cell": 0.69}, "below_conduction_band_in_HSE06_eV": 4.22}, {"transition": "(+2/0)", "above_valence_band_eV": {"HSE06": 2.02, "PBE0": 2.41, "r2SCAN": 1.23, "r2SCAN_in_the_large_cell": 1.24}, "below_conduction_band_in_HSE06_eV": 3.66}, {"transition": "(0/-1)", "above_valence_band_eV": {"HSE06": 5.57, "PBE0": 5.98, "r2SCAN": 4.71}, "below_conduction_band_in_HSE06_eV": 0.12}], "levels_of_metastable_charges_between": [{"transition": "(+8/+7)", "above_valence_band_eV": {"HSE06": 1.33, "r2SCAN": 0.43}, "below_conduction_band_in_HSE06_eV": 4.35}, {"transition": "(+6/+5)", "above_valence_band_eV": {"HSE06": 1.72, "r2SCAN": 0.73}, "below_conduction_band_in_HSE06_eV": 3.97}, {"transition": "(+5/+4)", "above_valence_band_eV": {"HSE06": 0.32, "r2SCAN": -0.29}, "below_conduction_band_in_HSE06_eV": 5.37}, {"transition": "(+4/+3)", "above_valence_band_eV": {"HSE06": 2.04, "PBE0": 2.42, "r2SCAN": 1.09, "r2SCAN_in_the_large_cell": 1.15}, "below_conduction_band_in_HSE06_eV": 3.64}, {"transition": "(+3/+2)", "above_valence_band_eV": {"HSE06": 0.88, "PBE0": 1.25, "r2SCAN": 0.25, "r2SCAN_in_the_large_cell": 0.24}, "below_conduction_band_in_HSE06_eV": 4.8}, {"transition": "(+2/+1)", "above_valence_band_eV": {"HSE06": 2.51, "PBE0": 2.9, "r2SCAN": 1.58, "r2SCAN_in_the_large_cell": 1.61}, "below_conduction_band_in_HSE06_eV": 3.18}, {"transition": "(+1/0)", "above_valence_band_eV": {"HSE06": 1.54, "PBE0": 1.92, "r2SCAN": 0.88, "r2SCAN_in_the_large_cell": 0.87}, "below_conduction_band_in_HSE06_eV": 4.15}]}, "Ta_Hf": {"stable_charges_in_HSE06": [1, 0, -1], "charge_transition_levels": [{"transition": "(+1/0)", "above_valence_band_eV": {"HSE06": 4.55, "PBE0": 4.95, "r2SCAN": 3.86, "r2SCAN_in_the_large_cell": 3.86}, "below_conduction_band_in_HSE06_eV": 1.13}, {"transition": "(0/-1)", "above_valence_band_eV": {"HSE06": 5.18, "PBE0": 5.58, "r2SCAN": 4.34, "r2SCAN_in_the_large_cell": 4.34}, "below_conduction_band_in_HSE06_eV": 0.51}]}}, "states": [{"method": "HSE06", "charge": 7, "stable_for_fermi_levels_eV": [0.0, 0.81], "net_spin_μB": 0, "structure": "One O lies between the sites, with 1 S at 1.53 Å, 1 Hf at 2.17 Å and 6 O at 2.38 to 2.81 Å. One S lies between the sites, with 3 O at 1.53 to 1.55 Å and 5 Hf at 2.82 to 3.01 Å. One Ta lies on a 7-fold site of Hf, with 6 O at 1.92 to 2.20 Å. A 3-fold site of O is empty, 1.22 Å from the O, 2.31 Å from the S and 2.28 Å from the Ta. A 3-fold site of O is empty, 1.82 Å from the O, 2.67 Å from the S and 4.06 Å from the Ta. The two empty sites are 2.83 Å apart.", "energy_eV": {"HSE06": 5447.118}, "of_which_Kumagai_Oba_correction_eV": 4.425, "nearest_atoms": ["O 0.26 0.30 0.06", "S 0.63 0.90 1.42", "Ta -1.40 -2.04 -0.37", "O -0.08 -0.04 2.42", "O -0.24 2.17 1.46", "O -0.01 -3.18 -1.05", "O -2.73 -3.08 0.58", "O -1.75 -0.60 -1.67", "O -0.42 -2.43 1.35", "O -2.36 -3.00 -1.92", "O -1.94 2.08 -1.79", "Hf 2.14 0.65 -0.96", "O -2.30 -0.46 0.86", "Hf -1.32 3.44 -0.29", "Hf -0.76 0.96 -3.07", "Hf 1.41 -1.79 1.89", "O 2.43 2.17 0.52", "O 2.74 -0.51 0.75", "O 0.95 -0.02 -2.44", "O 1.88 2.24 3.24", "O 0.52 4.15 -0.05", "O 0.43 2.47 -3.60", "Hf -2.02 1.04 2.41", "O 2.25 -0.49 3.43", "O 2.33 -3.10 0.66"], "next_state_found": {"method": "HSE06", "higher_by_eV": {"HSE06": 0.1}, "net_spin_μB": 0, "structure": "One O lies between the sites, with 1 S at 1.53 Å, 2 Hf at 2.17 to 2.86 Å and 5 O at 2.39 to 2.81 Å. One S lies between the sites, with 3 O at 1.53 to 1.55 Å, 4 Hf at 2.82 to 2.99 Å and 1 Ta at 3.03 Å. One Ta lies on a 7-fold site of Hf, with 7 O at 1.89 to 2.31 Å and 1 S at 3.03 Å. A 3-fold site of O is empty, 1.26 Å from the O, 2.33 Å from the S and 5.14 Å from the Ta. A 3-fold site of O is empty, 1.78 Å from the O, 2.68 Å from the S and 3.87 Å from the Ta. The two empty sites are 2.83 Å apart."}}, {"method": "HSE06", "charge": 6, "stable_for_fermi_levels_eV": null, "net_spin_μB": 1, "structure": "One S lies between the sites, with 2 O at 1.54 to 1.56 Å and 4 Hf at 2.59 to 3.09 Å. One Ta lies on a 7-fold site of Hf, with 6 O at 1.89 to 2.12 Å and 1 S at 3.29 Å. A 3-fold site of O is empty, 1.96 Å from the S and 2.33 Å from the Ta. Those two atoms are 3.29 Å apart. Of the host's other atoms, these have drawn apart: Hf–O from 2.14 to 2.79 Å. Its largest moments, in μB, are 0.49 on S, 0.12 on O, 0.11 on O and 0.10 on O.", "energy_eV": {"HSE06": 5448.594}, "of_which_Kumagai_Oba_correction_eV": 3.13}, {"method": "HSE06", "charge": 5, "stable_for_fermi_levels_eV": [0.81, 1.3], "net_spin_μB": 0, "structure": "One Ta lies 0.32 Å from a 7-fold site of Hf, with 6 O at 1.94 to 2.11 Å and 1 S at 2.47 Å. One S lies between the sites, with 3 O at 1.62 to 1.99 Å, 1 Ta at 2.47 Å and 3 Hf at 2.59 to 3.13 Å. A 3-fold site of O is empty, 2.34 Å from the Ta and 1.89 Å from the S. Those two atoms are 2.47 Å apart.", "energy_eV": {"HSE06": 5448.735}, "of_which_Kumagai_Oba_correction_eV": 2.326, "nearest_atoms": ["Ta -1.13 -0.54 0.79", "S 0.81 -0.57 -0.75", "O 1.04 -2.01 -1.45", "O 0.69 0.16 -2.27", "O -1.94 -1.90 1.90", "O -0.05 0.43 2.13", "O 0.69 -1.59 0.96", "O -2.49 0.64 1.66", "O -1.60 -1.89 -0.66", "O -1.76 0.67 -0.79", "Hf 2.27 2.28 0.25", "Hf -0.53 1.96 -2.02", "O 1.26 2.71 -1.55", "Hf 2.75 -0.76 -2.46", "O 0.84 3.54 0.96", "O 3.27 0.73 -1.02", "O 2.68 0.72 1.56", "O -1.49 3.29 -0.76"], "next_state_found": {"method": "HSE06", "higher_by_eV": {"HSE06": 0.12}, "net_spin_μB": 0, "structure": "One S lies 0.93 Å from a 3-fold site of O, with 2 O at 1.57 Å, 3 Hf at 2.45 to 3.12 Å and 1 Ta at 2.52 Å. One Ta lies on a 7-fold site of Hf, with 6 O at 1.91 to 2.25 Å and 1 S at 2.52 Å. Those two atoms are 2.52 Å apart. Of the host's other atoms, these have drawn apart: Hf–O from 2.14 to 3.09 Å."}}, {"method": "HSE06", "charge": 4, "stable_for_fermi_levels_eV": null, "net_spin_μB": 1, "structure": "One Ta lies 0.34 Å from a 7-fold site of Hf, with 6 O at 1.96 to 2.11 Å and 1 S at 2.43 Å. One S lies between the sites, with 2 O at 1.65 to 2.04 Å, 1 Ta at 2.43 Å and 3 Hf at 2.71 to 2.92 Å. A 3-fold site of O is empty, 2.33 Å from the Ta and 1.38 Å from the S. Those two atoms are 2.43 Å apart. Its largest moments, in μB, are 0.41 on S, 0.28 on O and 0.13 on O.", "energy_eV": {"HSE06": 5450.652}, "of_which_Kumagai_Oba_correction_eV": 1.485}, {"method": "HSE06", "charge": 3, "stable_for_fermi_levels_eV": [1.3, 1.74], "net_spin_μB": 0, "structure": "One S lies between the sites, with 1 O at 1.68 Å, 1 Ta at 2.47 Å and 2 Hf at 2.49 to 2.68 Å. One Ta lies 0.30 Å from a 7-fold site of Hf, with 6 O at 1.98 to 2.10 Å and 1 S at 2.47 Å. A 3-fold site of O is empty, 1.25 Å from the S and 2.34 Å from the Ta. Those two atoms are 2.47 Å apart.", "energy_eV": {"HSE06": 5451.344}, "of_which_Kumagai_Oba_correction_eV": 0.845, "nearest_atoms": ["S -0.79 -0.14 0.67", "Ta 1.39 0.66 -0.17", "O -0.87 -1.25 1.93", "O 2.73 1.71 -1.18", "O 2.31 1.59 1.37", "O 1.82 -0.84 1.13", "O 0.39 1.06 -1.90", "O 0.16 2.19 0.37", "O 2.15 -0.88 -1.37", "Hf -1.40 0.17 -2.50", "Hf -1.94 -2.29 0.20", "O -2.75 -1.05 -1.41", "Hf -2.29 0.23 2.86", "O -0.20 -1.37 -3.04", "O -3.35 -0.97 1.24", "O -0.07 -3.06 0.44", "O -0.51 1.25 3.10", "O -2.35 1.61 -1.16", "O -2.93 1.66 1.43"], "next_state_found": {"method": "HSE06", "higher_by_eV": {"HSE06": 0.05}, "net_spin_μB": 0, "structure": "One S lies between the sites, with 1 O at 1.68 Å, 1 Ta at 2.42 Å and 2 Hf at 2.55 to 2.62 Å. One Ta lies 0.30 Å from a 7-fold site of Hf, with 6 O at 1.92 to 2.25 Å and 1 S at 2.42 Å. A 3-fold site of O is empty, 1.30 Å from the S and 2.33 Å from the Ta. Those two atoms are 2.42 Å apart."}}, {"method": "HSE06", "charge": 2, "stable_for_fermi_levels_eV": null, "net_spin_μB": 1, "structure": "One S lies between the sites, with 8 O at 2.30 to 2.97 Å, 1 Ta at 2.37 Å and 3 Hf at 2.47 to 2.92 Å. One Ta lies on a 7-fold site of Hf, with 6 O at 1.93 to 2.18 Å and 1 S at 2.37 Å. A 3-fold site of O is empty, 1.00 Å from the S and 2.33 Å from the Ta. Those two atoms are 2.37 Å apart. Its largest moments, in μB, are 0.53 on S and 0.29 on O.", "energy_eV": {"HSE06": 5453.566}, "of_which_Kumagai_Oba_correction_eV": 0.375}, {"method": "HSE06", "charge": 1, "stable_for_fermi_levels_eV": [1.74, 4.31], "net_spin_μB": 0, "structure": "One S lies 0.70 Å from a 3-fold site of O, with 1 Ta at 2.32 Å, 2 Hf at 2.40 to 2.55 Å and 9 O at 2.62 to 3.00 Å. One Ta lies on a 7-fold site of Hf, with 6 O at 1.94 to 2.23 Å and 1 S at 2.32 Å. Those two atoms are 2.32 Å apart.", "energy_eV": {"HSE06": 5454.829}, "of_which_Kumagai_Oba_correction_eV": 0.096, "nearest_atoms": ["S 0.53 1.03 -0.12", "Ta -0.53 -1.03 0.12", "O 1.21 -1.86 0.28", "O -1.03 -2.32 -1.29", "O -1.48 -2.40 1.26", "O -1.99 0.18 1.00", "O 0.17 -0.45 2.10", "O -1.46 0.11 -1.56", "Hf 2.77 1.87 -0.38", "Hf 0.07 1.39 -2.60", "O 1.53 3.47 0.23", "O -1.06 2.95 -1.42", "O 1.84 2.39 -2.28", "O -1.47 2.79 1.23"], "next_state_found": {"method": "HSE06", "higher_by_eV": {"HSE06": 0.12}, "net_spin_μB": 0, "structure": "One S lies 0.57 Å from a 3-fold site of O, with 2 Hf at 2.37 Å, 1 Ta at 2.43 Å and 7 O at 2.60 to 3.03 Å. One Ta lies on a 7-fold site of Hf, with 6 O at 1.93 to 2.23 Å and 1 S at 2.43 Å. Those two atoms are 2.43 Å apart."}}, {"method": "HSE06", "charge": 0, "stable_for_fermi_levels_eV": [4.31, 4.89], "net_spin_μB": 1, "structure": "One S lies 0.67 Å from a 3-fold site of O, with 1 Ta at 2.32 Å, 2 Hf at 2.38 to 2.53 Å and 9 O at 2.66 to 3.07 Å. One Ta lies on a 7-fold site of Hf, with 6 O at 2.08 to 2.20 Å and 1 S at 2.32 Å. Those two atoms are 2.32 Å apart. Its largest moments, in μB, are 0.65 on Ta.", "energy_eV": {"HSE06": 5459.138}, "of_which_Kumagai_Oba_correction_eV": 0, "nearest_atoms": ["S -1.07 -0.43 0.13", "Ta 1.07 0.43 -0.13", "O 0.21 0.91 -1.97", "O -0.13 2.03 0.50", "O 2.05 1.34 1.49", "O 2.57 1.48 -1.18", "O 1.55 -1.11 1.28", "O 1.94 -1.20 -1.31", "Hf -2.19 -2.51 0.40", "Hf -1.61 -0.09 -2.32", "O -3.16 -1.30 -1.34", "O -1.47 -1.90 2.42", "O -2.72 1.48 -1.15", "O -3.69 -1.24 1.31"], "next_state_found": {"method": "HSE06", "higher_by_eV": {"HSE06": 0.1}, "net_spin_μB": 1, "structure": "One Ta lies on a 7-fold site of Hf, with 6 O at 2.03 to 2.25 Å and 1 S at 2.33 Å. One S lies 0.71 Å from a 3-fold site of O, with 1 Ta at 2.33 Å, 3 Hf at 2.39 to 3.01 Å and 8 O at 2.67 to 3.01 Å. Those two atoms are 2.33 Å apart. Its largest moments, in μB, are 0.66 on Ta."}}, {"method": "HSE06", "charge": -1, "stable_for_fermi_levels_eV": [4.89, 5.61], "net_spin_μB": 2, "structure": "One S lies 0.70 Å from a 3-fold site of O, with 1 Ta at 2.33 Å, 3 Hf at 2.37 to 3.06 Å and 8 O at 2.68 to 3.03 Å. One Ta lies on a 7-fold site of Hf, with 6 O at 2.14 to 2.23 Å and 1 S at 2.33 Å. Those two atoms are 2.33 Å apart. Its largest moments, in μB, are 1.22 on Ta.", "energy_eV": {"HSE06": 5464.024}, "of_which_Kumagai_Oba_correction_eV": 0.082, "nearest_atoms": ["S -1.08 -0.42 0.14", "Ta 1.08 0.42 -0.14", "O 0.20 0.92 -2.02", "O -0.14 2.07 0.48", "O 2.61 1.49 -1.22", "O 2.10 1.39 1.53", "O 1.95 -1.25 -1.33", "O 1.54 -1.20 1.32", "Hf -2.19 -2.50 0.39", "Hf -1.60 -0.09 -2.32", "O -3.18 -1.30 -1.35", "O -1.47 -1.92 2.43", "O -2.73 1.48 -1.16", "O -3.70 -1.24 1.30"], "next_state_found": {"method": "HSE06", "higher_by_eV": {"HSE06": 0.16}, "net_spin_μB": 2, "structure": "One Ta lies on a 7-fold site of Hf, with 6 O at 2.10 to 2.36 Å and 1 S at 2.32 Å. One S lies 0.67 Å from a 3-fold site of O, with 1 Ta at 2.32 Å, 3 Hf at 2.37 to 3.05 Å and 8 O at 2.70 to 3.02 Å. Those two atoms are 2.32 Å apart. Its largest moments, in μB, are 1.22 on Ta and 0.10 on O."}}, {"method": "HSE06", "charge": -2, "stable_for_fermi_levels_eV": [5.61, 5.69], "net_spin_μB": 1, "structure": "One S lies 0.64 Å from a 3-fold site of O, with 1 Ta at 2.36 Å, 2 Hf at 2.37 to 2.52 Å and 7 O at 2.64 to 3.06 Å. One Ta lies 0.38 Å from a 7-fold site of Hf, with 6 O at 2.10 to 2.33 Å and 1 S at 2.36 Å. Those two atoms are 2.36 Å apart. Its largest moments, in μB, are 0.70 on Ta.", "energy_eV": {"HSE06": 5469.631}, "of_which_Kumagai_Oba_correction_eV": 0.328, "nearest_atoms": ["S -1.07 -0.47 0.16", "Ta 1.07 0.47 -0.16", "O 0.13 0.91 -1.98", "O -0.29 2.02 0.58", "O 2.01 1.36 1.63", "O 2.70 1.48 -1.29", "O 1.86 -1.30 -1.28", "O 1.48 -1.23 1.38", "Hf -2.25 -2.51 0.42", "Hf -1.66 -0.13 -2.27", "O -3.24 -1.33 -1.30", "O -1.55 -1.95 2.47", "O -2.80 1.44 -1.11"], "next_state_found": {"method": "HSE06", "higher_by_eV": {"HSE06": 0.29}, "net_spin_μB": 1, "structure": "One S lies 0.65 Å from a 3-fold site of O, with 1 Ta at 2.36 Å, 2 Hf at 2.37 to 2.51 Å and 7 O at 2.70 to 3.03 Å. One Ta lies 0.44 Å from a 7-fold site of Hf, with 6 O at 2.08 to 2.37 Å and 1 S at 2.36 Å. Those two atoms are 2.36 Å apart. Its largest moments, in μB, are 0.61 on Ta."}}, {"method": "HSE06", "charge": -3, "stable_for_fermi_levels_eV": null, "net_spin_μB": 0, "structure": "One S lies between the sites, with 3 Hf at 2.35 to 2.57 Å, 1 Ta at 2.43 Å and 7 O at 2.62 to 2.98 Å. One Ta lies 0.66 Å from a 7-fold site of Hf, with 4 O at 1.99 to 2.26 Å, 1 S at 2.43 Å and 1 Hf at 2.82 Å. A 3-fold site of O is empty, 1.25 Å from the S and 1.48 Å from the Ta. Those two atoms are 2.43 Å apart.", "energy_eV": {"HSE06": 5475.425}, "of_which_Kumagai_Oba_correction_eV": 0.745}, {"method": "HSE06", "charge": -4, "stable_for_fermi_levels_eV": null, "net_spin_μB": 1, "structure": "One S lies between the sites, with 3 Hf at 2.34 to 2.55 Å, 1 Ta at 2.44 Å and 7 O at 2.65 to 2.97 Å. One Ta lies 0.68 Å from a 7-fold site of Hf, with 4 O at 2.06 to 2.28 Å, 1 S at 2.44 Å and 1 Hf at 2.80 Å. A 3-fold site of O is empty, 1.27 Å from the S and 1.46 Å from the Ta. Those two atoms are 2.44 Å apart. Its largest moments, in μB, are 0.52 on Ta.", "energy_eV": {"HSE06": 5481.244}, "of_which_Kumagai_Oba_correction_eV": 1.332}, {"method": "HSE06", "charge": -5, "stable_for_fermi_levels_eV": null, "net_spin_μB": 0, "structure": "One S lies between the sites, with 3 Hf at 2.34 to 2.55 Å, 1 Ta at 2.47 Å and 7 O at 2.68 to 3.00 Å. One Ta lies 0.72 Å from a 7-fold site of Hf, with 4 O at 2.09 to 2.32 Å, 1 S at 2.47 Å and 2 Hf at 2.76 to 2.82 Å. A 3-fold site of O is empty, 1.29 Å from the S and 1.42 Å from the Ta. Those two atoms are 2.47 Å apart. Of the host's other atoms, these have drawn apart: Hf–O from 2.14 to 2.79 Å.", "energy_eV": {"HSE06": 5487.447}, "of_which_Kumagai_Oba_correction_eV": 2.051}], "search": {"charges_tried": [-5, -4, -3, -2, -1, 0, 1, 2, 3, 4, 5, 6, 7, 8], "r2SCAN_relaxations_in_the_small_cell": 795, "r2SCAN_relaxations_in_the_main_cell": 118, "HSE06_relaxations": 65}, "host_crystal": {"lattice": "relaxed in r²SCAN", "primitive_cell_Å": ["5.1140 0.0000 -0.0063", "0.0000 5.1815 0.0000", "-0.8642 0.0000 5.2243"], "atoms_Å": ["Hf 0.8923 0.2168 1.5230", "Hf 3.3574 4.9648 3.6950", "Hf 3.7896 2.8075 1.0828", "Hf 0.4602 2.3740 4.1351", "O -0.1845 3.8465 2.7241", "O 4.4343 1.3350 2.4938", "O 4.0022 1.2557 5.1060", "O 0.2476 3.9258 0.1120", "O 1.6318 0.8613 3.4243", "O 2.6180 4.3202 1.7937", "O 2.1859 3.4521 4.4058", "O 2.0639 1.7294 0.8121"], "static_permittivity_in_r2SCAN_xx_yy_zz": [19.8, 18.3, 15.0], "supercells": {"small": {"atoms": 96, "nearest_image_Å": 10.6}, "main": {"atoms": 144, "nearest_image_Å": 12.4, "matrix": [[-1, 2, -1], [1, 2, 1], [2, -1, -1]], "k_point": [0.23, -0.23, -0.208]}, "large": {"atoms": 288, "nearest_image_Å": 15.9}}}, "notes_on_the_results": {"notes_with_values_in_HSE06_unless_they_name_another_method": ["S_O–Ta_Hf(+7) has more of the host's atoms off their sites than at +1, so its further carriers may be held by the rearranged host as much as by the defect.", "S_O–Ta_Hf(+7) has a charge correction of 4.4 eV, so its energy is less sure.", "S_O–Ta_Hf(+7) fits a point charge poorly, so its correction may be off by 0.3 eV, by a rough estimate.", "S_O–Ta_Hf(+5) fits a point charge poorly, so its correction may be off by 0.2 eV, by a rough estimate.", "S_O–Ta_Hf(-2) has more electrons than such parts usually hold, near the conduction band, so some may be the host's own.", "S_O–Ta_Hf(+5) has a state in which atoms of the host have joined or left their sites, which isn't counted, whether the host or a guest holds the further holes. It would lie under the less positive charges for a Fermi level below 1.64 eV. The state that is given lies 0.67 eV above it.", "S_O–Ta_Hf(+7) has a state in which atoms of the host have joined or left their sites, which isn't counted, whether the host or a guest holds the further holes. It would lie under the less positive charges for a Fermi level below 1.06 eV. The state that is given lies 0.50 eV above it.", "S_O(+8) moves, in r²SCAN, by -0.21 eV in the large cell, so its energy isn't converged with the size.", "S_O(+8) has a charge correction of 6.5 eV, so its energy is less sure.", "S_O(+8) fits a point charge poorly, so its correction may be off by 0.3 eV, by a rough estimate.", "S_O(+6) has more of the host's atoms off their sites than at 0, so its further carriers may be held by the rearranged host as much as by the defect.", "S_O(+6) has a charge correction of 3.7 eV, so its energy is less sure.", "S_O(+6) fits a point charge poorly, so its correction may be off by 0.2 eV, by a rough estimate.", "S_O(+6) has a state in which atoms of the host have joined or left their sites, which isn't counted, whether the host or a guest holds the further holes. It would lie under the less positive charges for a Fermi level below 1.60 eV. The state that is given lies 1.44 eV above it.", "The search of S_O–Ta_Hf went no further than +8, its own limit, though its parts alone reach +9 in all, so near the valence band a level may be missing and the binding too weak.", "In HSE06 the host traps a hole by itself, 0.10 eV from the band's edge, so a further one that a defect holds no more than 0.05 eV deeper isn't counted."]}, "run_times": ["search of many r²SCAN relaxations, four at a time, in the small cell, 17 runs (96 atoms): 2,020 to 4,240 s each on 16 vCPUs (AMD EPYC).", "r²SCAN relaxation, in the main cell, 127 runs: 79 to 808 s each on 8 vCPUs (AMD EPYC, Intel Xeon).", "HSE06 band edges, in the primitive cell (12 atoms): 17 s on 32 vCPUs (AMD EPYC).", "r²SCAN band edges, in the primitive cell, 2 runs (12 atoms): 8 to 42 s each on 32 vCPUs (AMD EPYC).", "HSE06 relaxation, in the main cell, 66 runs: 7 to 35 s each on one H100.", "r²SCAN relaxation, in the large cell: 94 s on 32 vCPUs (AMD EPYC).", "r²SCAN relaxation, in the large cell, 9 runs: 7 to 16 s each on one H100.", "PBE0 relaxation, in the main cell, 10 runs: 6 to 22 s each on one H100.", "PBE0 band edges, in the primitive cell (12 atoms): 15 s on 32 vCPUs (AMD EPYC)."]}